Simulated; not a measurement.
{"material": "amorphous SiO₂/largely crystalline HfO₂ with an oxide layer of 75% Mg and 25% W", "family": "dipole layers between amorphous silica and largely crystalline hafnia", "design": {"dopant": "Mg", "codopant": "W", "share": 25}, "added_cations_1e14_per_cm2": {"Mg": 5.44, "W": 1.81}, "method": "Learned potentials made this structure. NEP89 quenched the two films, and PET-MAD relaxed them, and then, with every mass set to 25 u, melted the middle of the stack at 5000 K, held it at 3200 K for 4.5 ps, cooled it to 1400 K in 9 ps and then to 100 K, and relaxed it. r²SCAN at 500 eV (PAW, Γ point, dipole correction) then relaxed it for up to 12 steps, towards 0.12 eV/Å. Atoms tagged 0 stayed where the potentials put them, and those tagged 2 moved as one body. The undoped stacks' and crystalline oxides' values were calculated beforehand in the DFT code, with the same PAW files. A threshold shift is the vacuum step of a blank, which is the same stack with a layer of HfO₂, less this stack's.", "check_against_measurements": "This method missed its check: for six elements, differences between mean shifts were 0.32 V off, where 0.25 was allowed and predicting no change gives 0.44. That supports a large change's direction, and not its size. The other quantities are unchecked. No measured shift was compared for W.", "limits": "There is no silicon channel, gate metal or fixed charge, and the layer was put at the interface by hand. The potentials have no explicit long-range electrostatics. PET-MAD's energies favour large dipoles more than r²SCAN's do, so it probably exaggerates differences between layers. The slab's free faces can set its gap. The melt's height is fixed by an assumed volume for each oxide, which the added thickness mostly repeats.", "note": "This is one small glass. Its step scatters from glass to glass by 0.6 to 1.2 V, depending on the layer, so only the mean of many is a prediction. A state's shares are as the DFT code divides it among the atoms, and another division would give other shares.", "zero_of_the_shifts": "The blank only adds HfO₂ to HfO₂, which should shift nothing, yet its vacuum step lies 0.26 ± 0.05 V from that of the stack with no layer, for an unknown cause. So the zero of these shifts is unsure by about that much, and those from the blank were mostly more negative than the measured ones. This layer's mean shift is negative from the blank and positive from the stack with no layer, so the calculation doesn't show which way it moves a threshold.", "threshold_shift_of_all_cells_V": {"mean": -0.252, "standard_error": 0.067, "cells": 127, "mean_from_the_stack_with_no_layer": 0.016}, "r2SCAN": {"vacuum_step_hafnia_less_silica_eV": -0.684, "slab_gap_eV": 3.319, "highest_filled_state_shares": {"Si": 0.0, "O": 0.96, "Hf": 0.03, "Mg": 0.01, "W": 0.0}, "lowest_empty_state_shares": {"Si": 0.0, "O": 0.4, "Hf": 0.07, "Mg": 0.02, "W": 0.51}, "threshold_shift_V": -0.689, "largest_force_left_eV_per_angstrom": 0.101, "dopants": {"Mg": {"effective_coordination_number": 4.1, "oxygen_bond_angstrom": 1.984, "share_of_its_oxygens_on_Si": 0.22, "share_of_its_oxygens_on_Hf": 0.74}, "W": {"effective_coordination_number": 4.28, "oxygen_bond_angstrom": 1.821, "share_of_its_oxygens_on_Si": 0.0, "share_of_its_oxygens_on_Hf": 0.56}}, "Si_O_Si_bridges": 45, "oxygens_on_one_Si": 6, "O_O_bonds": 0}, "structure_from_the_learned_potentials": {"cell_angstrom": [10.5, 10.5, 29.0], "elements": "Si Si Si O Si O Si O O O O Si Si Si Si O O Si O Si Si O O Si O Si O O Si O O Si O Si O Si Si O Si Si Si O O O O O O O O Si O O O O Si O O O O O O O O O O O O O O O O O O Hf Hf O O O O O O O O O Hf O O O O O O O O Hf O O O Hf O Hf O O Hf O Hf Hf Hf O O O Hf O O Hf Hf O O Hf O O Hf Hf O O O Hf Hf O O Hf Hf O Hf O O O O Hf Hf O O Hf O O Mg Mg O O O O W Mg O O O O Mg W Mg O O O Mg O", "tags": "10111100011101110101110110100110100001000111000001010100100100000101011121111211211122212221211122121122112222222211222211212111121121211212122111111111111111111111", "positions_angstrom": [[3.22, 6.326, 13.441], [4.583, 10.281, 6.407], [4.572, 6.063, 10.797], [0.542, 0.642, 11.365], [9.435, 8.551, 12.392], [8.332, 3.918, 10.387], [7.96, 3.932, 8.793], [3.571, 0.845, 5.649], [2.392, 4.998, 7.911], [3.876, 5.842, 14.807], [5.763, 6.808, 9.976], [8.527, 5.98, 13.958], [2.43, 1.911, 6.166], [1.642, 10.23, 10.558], [4.328, 3.092, 10.719], [2.812, 0.68, 10.011], [4.439, 0.126, 8.01], [1.814, 3.872, 12.016], [9.932, 1.533, 7.665], [9.221, 3.781, 11.714], [9.44, 0.792, 11.55], [4.432, 6.559, 12.34], [4.771, 2.489, 9.188], [1.943, 9.083, 13.161], [5.096, 4.506, 10.918], [3.667, 1.329, 8.812], [3.207, 6.318, 9.976], [2.744, 3.464, 5.738], [8.448, 7.494, 6.964], [9.524, 8.015, 10.87], [2.427, 9.297, 11.626], [3.612, 7.319, 6.694], [2.186, 5.29, 12.728], [7.721, 10.218, 6.225], [0.664, 5.128, 6.045], [2.115, 6.365, 8.742], [6.062, 6.389, 8.432], [9.083, 2.213, 12.356], [2.249, 4.91, 6.286], [8.604, 1.15, 8.519], [9.87, 1.815, 6.062], [2.743, 3.537, 10.717], [0.827, 9.305, 9.49], [8.655, 4.718, 12.89], [9.361, 3.34, 5.724], [0.924, 1.578, 5.597], [7.606, 2.42, 8.334], [9.434, 7.773, 8.242], [8.337, 8.736, 5.923], [10.378, 7.961, 9.509], [4.711, 6.505, 7.572], [4.52, 2.038, 11.943], [7.852, 10.403, 7.838], [8.748, 10.044, 12.316], [9.651, 4.77, 6.468], [9.295, 4.494, 8.04], [0.732, 6.588, 9.511], [6.132, 10.405, 5.88], [3.072, 6.178, 5.638], [7.067, 5.909, 14.638], [4.128, 8.732, 6.108], [7.008, 7.414, 7.658], [8.808, 6.131, 6.133], [6.715, 4.896, 8.422], [2.352, 7.602, 7.704], [0.358, 8.844, 13.059], [8.712, 0.802, 5.482], [9.663, 0.56, 14.888], [2.51, 1.845, 7.793], [8.831, 0.899, 10.076], [2.467, 2.004, 15.664], [0.287, 3.993, 11.465], [8.596, 1.673, 23.445], [8.966, 7.029, 19.235], [3.745, 10.371, 19.258], [8.977, 10.391, 17.997], [4.521, 1.874, 19.827], [8.565, 3.424, 21.49], [8.655, 3.973, 17.4], [9.445, 5.676, 15.22], [0.911, 8.659, 23.518], [7.3, 2.548, 15.313], [4.916, 5.084, 19.897], [0.041, 3.128, 15.39], [4.72, 5.161, 21.974], [8.599, 8.665, 23.454], [8.563, 10.412, 21.498], [2.112, 1.19, 19.251], [5.84, 3.415, 21.678], [3.35, 1.666, 23.456], [8.568, 6.923, 21.489], [5.988, 0.06, 18.28], [0.595, 6.918, 21.689], [9.154, 3.293, 19.17], [0.485, 6.97, 18.41], [3.365, 3.507, 17.565], [3.351, 8.656, 23.445], [7.309, 6.914, 23.071], [3.682, 9.87, 17.3], [9.976, 5.169, 21.976], [1.674, 5.123, 16.249], [3.612, 6.689, 18.225], [7.304, 3.419, 23.071], [3.316, 6.895, 21.496], [5.557, 6.978, 19.051], [0.521, 10.369, 19.079], [9.976, 8.664, 21.987], [3.31, 10.418, 21.5], [3.311, 3.406, 21.491], [3.349, 5.152, 23.451], [9.976, 1.667, 21.983], [0.909, 1.667, 23.513], [0.906, 5.167, 23.508], [7.307, 10.416, 23.079], [5.629, 9.552, 16.634], [5.718, 4.547, 16.586], [0.588, 3.417, 21.692], [2.06, 10.413, 23.088], [6.16, 8.662, 23.502], [0.589, 10.414, 21.705], [2.711, 3.192, 19.418], [2.133, 6.899, 19.479], [6.155, 5.166, 23.5], [10.272, 8.433, 15.618], [8.596, 5.173, 23.441], [5.628, 2.491, 16.088], [3.601, 1.67, 13.731], [4.953, 0.654, 15.318], [8.716, 7.097, 17.268], [2.059, 6.909, 23.081], [7.681, 10.404, 19.475], [9.614, 5.136, 19.896], [4.719, 1.666, 21.98], [2.059, 9.091, 19.457], [6.157, 1.672, 23.504], [7.427, 2.184, 19.267], [9.84, 8.849, 19.922], [4.727, 8.66, 21.978], [7.633, 5.502, 16.741], [5.835, 10.416, 21.694], [0.682, 10.397, 17.064], [2.06, 3.413, 23.079], [5.841, 6.911, 21.68], [1.956, 4.956, 19.796], [8.991, 2.355, 14.508], [5.949, 3.416, 19.644], [4.664, 8.653, 19.916], [4.705, 3.163, 14.475], [5.784, 7.64, 17.127], [2.032, 2.694, 13.087], [9.418, 9.868, 16.155], [5.495, 4.929, 14.492], [2.473, 10.324, 14.062], [7.609, 9.62, 15.939], [2.53, 7.734, 13.786], [0.734, 3.1, 18.099], [0.079, 6.638, 16.497], [1.426, 3.35, 16.439], [2.352, 0.056, 16.072], [8.66, 7.413, 13.206], [7.204, 5.78, 18.801], [7.282, 8.424, 19.46], [3.757, 5.377, 16.772], [9.955, 1.503, 19.883]]}, "structure_after_r2SCAN": {"cell_angstrom": [10.5, 10.5, 29.0], "elements": "Si Si Si O Si O Si O O O O Si Si Si Si O O Si O Si Si O O Si O Si O O Si O O Si O Si O Si Si O Si Si Si O O O O O O O O Si O O O O Si O O O O O O O O O O O O O O O O O O Hf Hf O O O O O O O O O Hf O O O O O O O O Hf O O O Hf O Hf O O Hf O Hf Hf Hf O O O Hf O O Hf Hf O O Hf O O Hf Hf O O O Hf Hf O O Hf Hf O Hf O O O O Hf Hf O O Hf O O Mg Mg O O O O W Mg O O O O Mg W Mg O O O Mg O", "tags": "10111100011101110101110110100110100001000111000001010100100100000101011121111211211122212221211122121122112222222211222211212111121121211212122111111111111111111111", "positions_angstrom": [[3.214, 6.327, 13.408], [4.583, 10.281, 6.407], [4.572, 6.072, 10.786], [0.557, 0.622, 11.364], [9.414, 8.547, 12.363], [8.328, 3.916, 10.374], [7.96, 3.932, 8.793], [3.571, 0.845, 5.649], [2.392, 4.998, 7.911], [3.879, 5.809, 14.752], [5.767, 6.814, 9.968], [8.503, 5.983, 13.907], [2.43, 1.911, 6.166], [1.648, 10.211, 10.55], [4.32, 3.098, 10.709], [2.807, 0.665, 9.993], [4.439, 0.126, 8.01], [1.812, 3.88, 11.976], [9.932, 1.533, 7.665], [9.233, 3.783, 11.688], [9.455, 0.791, 11.542], [4.423, 6.592, 12.313], [4.771, 2.489, 9.188], [1.933, 9.063, 13.134], [5.082, 4.516, 10.921], [3.667, 1.329, 8.812], [3.211, 6.324, 9.961], [2.744, 3.464, 5.738], [8.448, 7.494, 6.964], [9.499, 8.004, 10.843], [2.437, 9.267, 11.603], [3.612, 7.319, 6.694], [2.18, 5.309, 12.673], [7.721, 10.218, 6.225], [0.664, 5.128, 6.045], [2.115, 6.365, 8.742], [6.062, 6.389, 8.432], [9.112, 2.219, 12.327], [2.249, 4.91, 6.286], [8.604, 1.15, 8.519], [9.87, 1.815, 6.062], [2.739, 3.55, 10.675], [0.83, 9.294, 9.476], [8.65, 4.733, 12.838], [9.361, 3.34, 5.724], [0.924, 1.578, 5.597], [7.606, 2.42, 8.334], [9.434, 7.773, 8.242], [8.337, 8.736, 5.923], [10.378, 7.958, 9.506], [4.711, 6.505, 7.572], [4.505, 2.04, 11.918], [7.852, 10.403, 7.838], [8.744, 10.044, 12.286], [9.651, 4.77, 6.468], [9.295, 4.494, 8.04], [0.732, 6.584, 9.507], [6.132, 10.405, 5.88], [3.072, 6.178, 5.638], [7.034, 5.9, 14.569], [4.128, 8.732, 6.108], [7.008, 7.414, 7.658], [8.808, 6.131, 6.133], [6.715, 4.896, 8.422], [2.352, 7.602, 7.704], [0.353, 8.81, 13.002], [8.712, 0.802, 5.482], [9.654, 0.556, 14.81], [2.51, 1.845, 7.793], [8.861, 0.896, 10.062], [2.455, 2.012, 15.62], [0.29, 4.007, 11.417], [8.538, 1.725, 23.354], [8.928, 7.076, 19.152], [3.693, 10.414, 19.167], [8.935, 10.437, 17.892], [4.473, 1.925, 19.729], [8.508, 3.476, 21.399], [8.625, 4.008, 17.313], [9.423, 5.69, 15.164], [0.853, 8.711, 23.427], [7.292, 2.539, 15.204], [4.858, 5.124, 19.802], [0.037, 3.152, 15.33], [4.662, 5.213, 21.883], [8.541, 8.717, 23.363], [8.505, 10.464, 21.407], [2.061, 1.227, 19.155], [5.782, 3.466, 21.587], [3.292, 1.718, 23.366], [8.511, 6.975, 21.398], [5.982, 0.12, 18.149], [0.538, 6.97, 21.598], [9.114, 3.339, 19.084], [0.445, 7.017, 18.348], [3.304, 3.545, 17.494], [3.294, 8.708, 23.354], [7.252, 6.966, 22.98], [3.663, 9.893, 17.221], [9.918, 5.221, 21.885], [1.652, 5.155, 16.179], [3.569, 6.734, 18.135], [7.246, 3.471, 22.98], [3.259, 6.947, 21.406], [5.514, 7.026, 18.968], [0.473, 10.412, 19.002], [9.918, 8.716, 21.896], [3.252, 10.47, 21.409], [3.253, 3.458, 21.4], [3.292, 5.204, 23.36], [9.918, 1.719, 21.892], [0.851, 1.719, 23.422], [0.848, 5.219, 23.418], [7.249, 10.468, 22.988], [5.61, 9.554, 16.541], [5.702, 4.508, 16.532], [0.53, 3.469, 21.601], [2.003, 10.464, 22.997], [6.102, 8.714, 23.411], [0.531, 10.466, 21.614], [2.656, 3.239, 19.342], [2.102, 6.945, 19.402], [6.097, 5.217, 23.409], [10.262, 8.436, 15.535], [8.538, 5.225, 23.35], [5.654, 2.46, 16.037], [3.588, 1.664, 13.707], [4.948, 0.653, 15.233], [8.681, 7.139, 17.187], [2.001, 6.961, 22.99], [7.65, 10.442, 19.378], [9.56, 5.184, 19.805], [4.661, 1.718, 21.889], [2.012, 9.136, 19.374], [6.099, 1.724, 23.412], [7.382, 2.238, 19.167], [9.771, 8.913, 19.829], [4.67, 8.712, 21.887], [7.596, 5.536, 16.676], [5.777, 10.468, 21.603], [0.643, 10.405, 16.996], [2.002, 3.465, 22.988], [5.784, 6.963, 21.589], [1.902, 5.004, 19.717], [9.008, 2.355, 14.467], [5.89, 3.451, 19.546], [4.618, 8.706, 19.822], [4.69, 3.137, 14.443], [5.752, 7.642, 17.033], [2.027, 2.708, 13.047], [9.397, 9.864, 16.076], [5.486, 4.883, 14.434], [2.446, 10.317, 14.022], [7.59, 9.609, 15.85], [2.524, 7.726, 13.781], [0.683, 3.15, 18.029], [0.059, 6.654, 16.437], [1.414, 3.381, 16.378], [2.307, 0.064, 16.019], [8.616, 7.424, 13.17], [7.156, 5.825, 18.714], [7.228, 8.472, 19.361], [3.743, 5.389, 16.713], [9.89, 1.541, 19.792]]}, "run_times": ["melt and quench of 2 cells with the learned potential PET-MAD, 64 runs (164 atoms): 1,999 to 5,488 s each on 4 vCPUs (AMD EPYC, Intel Xeon).", "r²SCAN relaxation, 128 runs (164 atoms): 104 to 896 s each on 16 vCPUs (AMD EPYC, Intel Xeon).", "HSE06 single point, 4 runs (164 atoms): 408 to 715 s each on 16 vCPUs (AMD EPYC, Intel Xeon)."]}